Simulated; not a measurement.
{"formula": "PbSiO3", "space_group": "P2/c", "property": "relaxed structure and ground state", "method": {"name": "MS2", "program": "VASP 6.6.1", "in_general": "The crystal is relaxed with density functional theory in VASP, a plane-wave PAW code, using MS2, a meta-GGA functional, with spin. DFT starts from a learned potential's guess (PET-MAD or PET-OMat) where that lies near the starting structure, and from the starting structure too where the guess goes far. A few collinear magnetic orders are tried wherever a moment survives, and the relaxation keeps the starting symmetry unless such an order lowers it. All this is at 0 K, for perfectly ordered crystals, without zero-point energy, spin–orbit coupling, a Hubbard U or long-range dispersion forces. VASP gives the energies, forces and stresses, and our own optimiser moves the atoms and the cell, with the stress corrected for the finite cutoff. In our tests, runs on one structure settled in states up to 0.17 eV per atom apart, and volumes were up to 8% too small.", "caveats": ["Spin–orbit coupling, which is left out, may narrow this gap. In our tests on 186 insulators with lead, pooled over methods from PBE and r²SCAN to hybrids and G₀W₀, it took 0.3 eV off the gap in the median, and up to 1.4."]}, "values": {"volume_Å3_per_atom": 14.81, "density_g_per_cm3": 6.35, "formation_energy_eV_per_atom": -2.165, "band_gap_eV": 3.18, "least_direct_gap_eV": 3.21, "magnetic_order": "none"}, "structure": {"cell": {"a": 11.198, "b": 7.034, "c": 12.971, "beta": 119.59}, "sites": [["Pb", "4g", 0.1282, 0.4389, 0.1745], ["Pb", "4g", 0.1985, 0.1955, 0.9015], ["Pb", "4g", 0.4376, 0.1159, 0.3471], ["Si", "4g", 0.1379, 0.0937, 0.6089], ["Si", "4g", 0.2496, 0.3189, 0.4632], ["Si", "4g", 0.4636, 0.3738, 0.8461], ["O", "2a", 0, 0, 0], ["O", "2f", 0.5, 0.7277, 0.25], ["O", "4g", 0.098, 0.2139, 0.6955], ["O", "4g", 0.1394, 0.4536, 0.357], ["O", "4g", 0.1842, 0.2637, 0.548], ["O", "4g", 0.2457, 0.0763, 0.1686], ["O", "4g", 0.2838, 0.1284, 0.4137], ["O", "4g", 0.3634, 0.4458, 0.2893], ["O", "4g", 0.3875, 0.4468, 0.544], ["O", "4g", 0.4004, 0.209, 0.8922]], "relaxed_in": "MS2", "starting_structure": "a measured one from the Crystallography Open Database", "before_relaxation": {"space_group": "P2/c", "cell": {"a": 11.23, "b": 7.08, "c": 12.951, "beta": 119.57}, "sites": [["Pb", "4g", 0.1292, 0.4333, 0.1739], ["Pb", "4g", 0.199, 0.1959, 0.9001], ["Pb", "4g", 0.4373, 0.1143, 0.3469], ["Si", "4g", 0.1378, 0.093, 0.6086], ["Si", "4g", 0.2494, 0.3176, 0.4616], ["Si", "4g", 0.4641, 0.3746, 0.8461], ["O", "2a", 0, 0, 0], ["O", "2f", 0.5, 0.7249, 0.25], ["O", "4g", 0.1005, 0.2065, 0.6964], ["O", "4g", 0.1399, 0.4503, 0.3538], ["O", "4g", 0.1842, 0.2542, 0.5424], ["O", "4g", 0.2501, 0.0735, 0.171], ["O", "4g", 0.289, 0.1272, 0.4159], ["O", "4g", 0.3626, 0.4442, 0.2868], ["O", "4g", 0.3838, 0.4403, 0.5419], ["O", "4g", 0.3999, 0.2125, 0.8929]]}}, "measured": ["Measured at an unlisted temperature: a = 11.230 Å, b = 7.080 Å, c = 12.951 Å and β = 119.57° (Boucher and Peacor, Zeitschrift für Kristallographie 126, 98, 1968; COD 9008141). The relaxed volume is 0.8% smaller. In the measured cell, the relaxed fractional coordinates put every atom within 0.10 Å of its measured place."], "notes_on_the_results": {"notes": ["Relaxed PbSiO₃: space group P2/c, 60 atoms in the primitive cell, 14.81 Å³ per atom, 6.35 g/cm³", "Neighbours: Pb1 has 6 O (3 at 2.30 to 2.50 and 3 at 2.82 to 2.91 Å) [2 more O at 3.48 Å]. Pb2 and Pb3 have 5 O (4 at 2.27 to 2.55 and 1 at 2.92 to 3.02 Å) [1 more O at 3.22 Å]. Si1, Si2 and Si3 have 4 O at 1.60 to 1.65 Å [SiO₄ tetrahedron, angles 102 to 117°]. O1 has 2 Si at 1.63 Å (180° apart). O2 and O9 have 2 Si at 1.64 to 1.65 Å (128 to 129° apart). O3 and O10 have 1 Si at 1.62 to 1.63 Å and 3 Pb (2 at 2.32 to 2.50 and 1 at 2.92 to 3.02 Å). O4 has 1 Si at 1.62 Å and 3 Pb (1 at 2.31, 1 at 2.55 and 1 at 2.82 Å). O5 has 2 Si at 1.64 and 1.65 Å (147° apart) and 1 Pb at 2.91 Å. O6 has 1 Si at 1.60 Å and 2 Pb at 2.27 and 2.89 Å. O7 and O8 have 1 Si at 1.61 Å and 2 Pb at 2.28 to 2.45 Å. The shortest Si–Si distance is 2.96 Å, Pb–Si 3.40 Å and Pb–Pb 3.43 Å.", "Formation energy: −2.165 eV per atom, from fcc Pb (space group Fm-3m), Si (space group Fd-3m) and O₂ molecules.", "Magnetism: no moments survive from a start with parallel spins.", "Band gap (MS2): 3.18 eV, indirect, from a point near k = (0.15, 0.5, 0.35) to the zone-boundary point k = (0, 0.5, 0). At their nearest, the two edges' k-points lie 0.26 Å⁻¹ apart. The least direct gap is 3.21 eV, at the zone-boundary point k = (0, 0.5, 0). Spin–orbit coupling, which is left out, may narrow this gap. In our tests on 186 insulators with lead, pooled over methods from PBE and r²SCAN to hybrids and G₀W₀, it took 0.3 eV off the gap in the median, and up to 1.4. Here k is in the reciprocal axes of the conventional cell."]}, "run_times": {"this_calculation": ["The learned potential PET-MAD, first guess at the structure, which DFT may not use (60 atoms): 14 s on 4 vCPUs (Intel Xeon).", "VASP, MS2 single point, 2 runs (60 atoms): 14 min (9 k-points, spin-polarised, light settings) and 31 min (32 k-points) on 16 vCPUs (AMD EPYC).", "The learned potential PET-OMat, finite-difference Hessian to precondition DFT's relaxation (60 atoms): 24 s on 4 vCPUs (AMD EPYC).", "VASP, MS2 relaxation (60 atoms, 9 k-points, 4 steps): 30 min on 16 vCPUs (AMD EPYC).", "VASP, MS2 single point with band energies (60 atoms, 12 k-points, bands at 116 k-points): 3.3 h on 16 vCPUs (AMD EPYC).", "Together these used 73 vCPU-hours."]}}